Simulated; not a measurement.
{"formula": "AgMg2GaTe4", "space_group": "I-42m", "property": "doping limits", "method": {"name": "r²SCAN+rVV10 supercells of the charged native defects, at one k-point, corrected for their size, and set against HSE06's band edges", "program": "VASP 6.6.1, with our DFT code for the band edges and the permittivity, and pydefect 0.10.1 for the correction", "known_error": "Where two crystals' limits differed by 0.75 eV or more, the one with the lower value had reached the higher measured carrier density in 26 of 26 p-type pairs, mostly against three oxides, and 36 of 47 n-type ones, and in wide gaps the limits can be too hopeful by 0.7 eV or more."}, "notes": ["A limit is the Fermi level at which the first of these native defects costs nothing, and says nothing of whether a dopant dissolves or is shallow.", "The remaining notes are on the crystal's structure and ground state.", "r²SCAN+rVV10 puts Cu's and Ag's filled d levels too high, so such a compound's gap is typically 0.6 to 1.1 eV too narrow, and can close.", "With spin–orbit coupling a gap in r²SCAN+rVV10 is usually too narrow, so it needn't be nearer the real one than the gap without."], "caution": "Some of these results are doubtful; see the notes after them.", "values": {"host_band_gap_eV": 2.18, "p_type_limit_above_valence_band_eV": 0.53, "n_type_limit_below_conduction_band_eV": 0.75, "growth_for_these_limits": "the best for each doping"}, "structure": {"cell": {"a": 6.403, "c": 12.398}, "sites": [["Ag", "2a", 0, 0, 0], ["Mg", "4d", 0, 0.5, 0.25], ["Ga", "2b", 0, 0, 0.5], ["Te", "8i", 0.2383, 0.2383, 0.3792]], "relaxed_in": "r²SCAN+rVV10", "starting_structure": "a calculated one from the Alexandria database"}, "ground_state": {"method": "r²SCAN+rVV10", "program": "our DFT code", "energy_above_hull_meV_per_atom": 15, "magnetic_order": "none"}, "notes_on_the_results": {"notes": ["The limits are from vacancies of Ag, Mg, Ga and Te; interstitial Ag, Mg, Ga and Te; the antisites Te on Ag, Te on Mg, Te on Ga, Ag on Te, Mg on Te, Mg on Ag, Ga on Te, Ga on Ag, Ga on Mg, Ag on Mg, Ag on Ga and Mg on Ga. Net charges are in brackets, with any spin. With its electrons paired, each is taken at its usual charges, or, if it has none, at growing charges of both signs, up to one that is too great for it, and beyond 4 only as far as its ions' full charges lead. Unpaired electrons are tried where one of those states has a level for them. A listed state needn't be the defect's stable one anywhere in the gap, and at a high charge may include carriers that the host traps beside it. The supercell has 48 atoms, and its images lie 11.9 Å apart. There, at one mean-value k-point, away from Γ, VASP relaxed 84 defect structures with PBEsol, and then, with r²SCAN+rVV10, each defect's best at each charge that it held. A relaxation stops, often at its first step in the second functional, once it is predicted to gain under 4 meV more in the first or 8 meV in the second, and that gain is counted. One that runs out of steps may have up to 50 meV left. The size correction (after Kumagai and Oba) uses a static permittivity of 8.9.", "Aligned by the mean electrostatic potential, HSE06's valence-band top lies 0.29 eV below r²SCAN+rVV10's, and its conduction-band bottom 0.16 eV above r²SCAN+rVV10's, whose gap is 1.73 eV with the supercell's settings. These values leave out spin–orbit coupling, which narrows the ground state's gap by 0.20 eV. The chemical potentials are bounded by the crystal's competing phases, calculated in our DFT code with r²SCAN+rVV10 at 0 K. Any lower form of its own formula is ignored. These energies put the crystal 15 meV per atom above its competing phases of other formulas, which is within the functional's error, so it is taken as level with them, which narrows the chemical potentials' range or fixes them.", "p-type limit: 0.53 eV, counted from the valence-band top into the gap. With the Fermi level there, Mg on Ag (+) costs nothing. This is with chemical potentials, counted from the elements at 0 K, of −0.08 eV for Ag, −1.97 eV for Mg, −0.95 eV for Ga and −0.09 eV for Te, in equilibrium with solid MgTe from the Materials Project, solid AgGaTe₂ from the Materials Project, solid Ag₂Te from the Materials Project and solid MgTe₂ from the Materials Project.", "In that growth, with the Fermi level at the valence-band top, the formation energies, in the order in which the donors would pin it, are −0.53 eV for Mg on Ag (+), −0.52 eV for Ga on Mg (+), −0.25 eV for Ga on Ag (2+), −0.08 eV for interstitial Ag (+), 0.31 eV for interstitial Mg (2+), 1.05 eV for interstitial Ga (3+), 0.88 eV for Te on Mg (2+), 1.35 eV for Te on Ag (3+), 0.92 eV for Te on Ag (2+, spin 1/2), 1.10 eV for interstitial Ga (2+, spin 1/2), 0.69 eV for Ga on Ag (+, spin 1/2), 2.77 eV for Mg on Te (4+), 1.45 eV for Te on Ga (2+, spin 1/2), 1.46 eV for the Te vacancy (2+), 2.28 eV for Ag on Te (3+), 0.78 eV for Te on Ag (+), 2.44 eV for Ga on Te (3+), 1.01 eV for Te on Ga (+), 3.19 eV for Mg on Te (3+, spin 1/2), 1.07 eV for Te on Mg (+, spin 1/2), 1.41 eV for interstitial Ga (+), 2.88 eV for Ga on Te (2+, spin 1/2), 3.00 eV for Ag on Te (2+, spin 1/2), 3.21 eV for Mg on Te (2+), 1.93 eV for interstitial Mg (+, spin 1/2), 2.24 eV for Ag on Te (+), 2.55 eV for the Te vacancy (+, spin 1/2), 3.20 eV for Ga on Te (+) and 4.82 eV for Mg on Te (+, spin 1/2). Where a defect costs more at a greater charge, by these energies it never takes that charge with the Fermi level in the gap. Mg on Ag (+) has 4 Te at 2.80 Å, where Ag had 4 Te at 2.80 Å.", "n-type limit: 0.75 eV, counted from the conduction-band bottom into the gap. With the Fermi level there, the Ag vacancy (−) and Ag on Mg (−) cost nothing. This is with chemical potentials, counted from the elements at 0 K, of −0.05 eV for Ag, −1.73 eV for Mg, −0.51 eV for Ga and −0.33 eV for Te, in equilibrium with solid MgTe from the Materials Project, solid AgGaTe₂ from the Materials Project and solid GaTe from the Materials Project.", "In that growth, with the Fermi level at the conduction-band bottom, the formation energies, in the order in which the acceptors would pin it, are −0.75 eV for the Ag vacancy (−), −0.75 eV for Ag on Mg (−), −0.72 eV for Mg on Ga (−), −1.02 eV for the Mg vacancy (2−), −0.60 eV for Ag on Ga (2−), −0.12 eV for the Ga vacancy (3−), 0.42 eV for the Ga vacancy (2−, spin 1/2), 0.35 eV for Ag on Ga (−, spin 1/2), 0.56 eV for the Mg vacancy (−, spin 1/2), 2.31 eV for the Te vacancy (3−, spin 1/2), 1.62 eV for interstitial Te (2−), 2.77 eV for Ag on Te (3−), 1.88 eV for the Te vacancy (2−), 2.85 eV for Ga on Te (3−), 0.96 eV for Ga on Mg (−), 2.47 eV for Ag on Te (2−, spin 1/2), 2.64 eV for Ga on Te (2−, spin 1/2), 4.52 eV for Mg on Te (3−, spin 1/2), 3.90 eV for Mg on Te (2−), 1.96 eV for the Te vacancy (−, spin 1/2), 2.04 eV for interstitial Te (−, spin 1/2), 2.50 eV for Ag on Te (−), 2.79 eV for Ga on Te (−) and 4.06 eV for Mg on Te (−, spin 1/2). Where a defect costs more at a greater charge, by these energies it never takes that charge with the Fermi level in the gap. For Mg on Te (4−) there is only a rough estimate from PBEsol, by which it would pin the Fermi level later. Around the Ag vacancy (−), its 4 nearest Te (at first 2.80 Å away) move about 0.15 Å inwards.", "Te on Mg (4+), Te on Mg (3+), Te on Ga (3+), Ga on Te (5+) and Ga on Te (4+) are left out, since each doesn't hold that charge here, and takes electrons from the valence band or from distant atoms. Whether a defect holds a charge was tested only in PBEsol or r²SCAN, so a state that is left out might be held with the Fermi level between r²SCAN's band edge and HSE06's. A hole or an electron in a wide orbital that is made of a band's own states is taken to move with that band's edge from r²SCAN to HSE06. The formation energies above include that change, which is 0.16 eV for interstitial Mg (+, spin 1/2), 0.29 eV for Te on Ga (2+, spin 1/2), 0.16 eV for Mg on Te (+, spin 1/2), 0.29 eV for the Mg vacancy (−, spin 1/2) and 0.16 eV for Mg on Te (3−, spin 1/2)."]}, "run_times": {"this_property": ["Our DFT code, r²SCAN single point, 2 runs (8 atoms): 10 s (36 k-points) and 12 s (147 k-points) on 4 vCPUs (AMD EPYC).", "Our DFT code, r²SCAN single point with band energies, 3 runs (8 atoms): from 8 s (36 k-points, bands at 3 k-points) to 14 s (36 k-points, bands at 39 k-points) on 4 vCPUs (AMD EPYC), summing to 35 s.", "Our DFT code, HSE06 single point with band energies (8 atoms, 75 k-points, bands at 2 k-points): 93 s on 16 vCPUs (AMD EPYC).", "Our DFT code, r²SCAN DFPT Γ-point phonons, permittivity and Born charges with their ground state (8 atoms, 75 k-points, 7×7×7 k-mesh for the density and further k-points of its own for the field's response): 78 s on 16 vCPUs (AMD EPYC).", "pydefect, finite-size charge corrections, 138 runs: 2 to 5 s each on 4 vCPUs, summing to 5.3 min.", "Its runs, timed or not, include those on the perfect crystal, and any on an element, but not those behind its hull of competing phases."]}}